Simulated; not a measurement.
{"formula": "FeIr3Al4", "space_group": "P4/mmm", "property": "optical response and colour of a metal", "method": {"name": "r²SCAN", "program": "dft", "known_error": "In our tests on 21 metals, its reflectance near 633 nm missed the measured one by 4 percentage points in the median, but by 19 to 28 in copper, TiN and AuAl₂, and in an earlier test by 38 in VN."}, "notes": ["The spectrum is that of independent particles, without local fields or spin–orbit coupling. The free electrons' damping isn't calculated, but taken as 0.1 eV. The transitions between bands are smeared by 0.1 eV, and their lifetimes, which would smooth peaks and dips, are left out.", "A reflectance is a flat surface's at normal incidence, and the colour is that of its mirror reflection in daylight. They and ε are means over polarisations. The film is free-standing and has that mean ε, and the sunlight is AM1.5G. The sphere is far smaller than the wavelength, and a value for a range is a mean over photon energy.", "The lowest plasmon is taken as the first energy at which ε₁ rises through zero with an ε₂ under 2, or under 5 if that zero is sharp. The strongest peak of energy loss can lie far higher. Over 8 eV ε₁ often grazes zero, so the plasmon can be many eV wide, and another zero could have counted. Its energy hasn't been tested against measurement.", "The remaining notes are on the crystal's structure and ground state.", "r²SCAN puts the magnetic metals Cr, Fe and Co too low in energy beside many of their compounds, so one that has been made can seem unstable, most of all where that element is among its competing phases."], "caution": "The crystal's structure or ground state is in some doubt; see the notes after the results.", "structure": {"cell": {"a": 2.953, "c": 11.839}, "sites": [["Fe", "1a", 0, 0, 0], ["Ir", "1b", 0, 0, 0.5], ["Ir", "2g", 0, 0, 0.2446], ["Al", "2h", 0.5, 0.5, 0.112], ["Al", "2h", 0.5, 0.5, 0.3709]], "relaxed_in": "r²SCAN", "starting_structure": "a calculated one from the Alexandria database"}, "values": {"unscreened_plasma_energy_of_free_electrons_eV": 4.85, "least_unscreened_plasma_energy_over_polarisations_eV": 4.09, "polarisation_of_plasmon_and_onset": "across c", "lowest_plasmon_eV": 23.49, "interband_onset_eV": null, "reflectance_percent": {"450 nm": 41, "550 nm": 45, "633 nm": 46, "650 nm": 47}, "permittivity_at_633_nm": {"ε1": 3.5, "ε2": 16}, "interband_ε2": {"0.5 eV": 22, "0.75 eV": 12, "1 eV": 12, "1.25 eV": 13, "1.5 eV": 16, "2 eV": 15, "3 eV": 11, "5 eV": 8.7}, "colour_CIELAB": {"L*": 73, "a*": -1, "b*": 5, "C*": 5}, "sunlight_absorbed_by_an_opaque_piece_percent": 49, "daylight_through_a_10_nm_film_percent": 30, "width_of_hyperbolic_range_eV": 0.0, "absorption_of_a_small_sphere_in_water_um2_per_um3": {"400 to 700 nm": 16, "700 to 1350 nm": 7.8}, "mean_interband_ε2_from_800_to_2500_nm": 13}, "ground_state": {"method": "r²SCAN", "program": "dft", "energy_above_hull_meV_per_atom": 26, "magnetic_order": "none"}, "notes_on_the_results": {"notes": ["The DFT code found the electrons' ground state again for the spectrum, with its own PAW datasets, at the structure that an earlier build had relaxed. The spectrum's ε₁ includes, at each photon energy, the part from the empty bands above those that are summed, and from the atoms' cores where their datasets allow that.", "The free electrons' plasma energy is 4.85 eV (5.2 across c and 4.1 along c). The plasmon is given for light polarised across c, where the crystal conducts best. That polarisation's ε₁ first rises through zero at 1.28 eV, but with an ε₂ of 12 that is too damped to count as a plasmon. The lowest zero that is sharp, or has little loss, is the plasmon at 23.49 eV.", "Up to 8 eV, the mean ε₂ of the transitions between bands has local peaks of 17 at 1.7 eV and 11 at 7.5 eV. For light polarised across c, the ε₂ of the transitions between bands is already over 1 at 0.3 eV, the lowest energy that is looked at, so no onset is given. A clear window, in which it stays under 1 just above the plasmon, is looked for only where the plasmon lies under 5 eV.", "Between 0.5 and 5 eV, a small sphere of it in water absorbs with its most prominent peak at 1.22 eV, where its cross-section for each volume is 9.3 μm² per μm³ and ε is −2.5 + 11i for the polarisation that absorbs most. By 5 eV that cross-section has risen further, to 46. The sphere's plasmon needs ε₁ near −3.5 and a small ε₂.", "From 0.96 eV to 1.28 eV, ε₁ is negative for one polarisation and positive for another, and that is the widest of several such stretches. But to count as hyperbolic it has to be larger in size than ε₂ in both, and no such range is 0.05 eV wide. Within that stretch it comes nearest at 1.16 eV, where ε is −5.3 + 11i across c and 7.8 + 18i along c.", "The remaining notes are on the crystal's structure and ground state.", "Another structure of this formula, one built by analogy with a form of RhIr₃Al₄, in space group I4/mmm, lies 18 meV per atom below the crystal."]}, "run_times": {"this_property": ["r²SCAN single point with independent-particle optics (8 atoms, 576 k-points, 54 empty bands, k·p interpolation between 288 of the k-points): 41 s on 16 vCPUs (Intel Xeon)."]}}